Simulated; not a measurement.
{"formula": "BaCu2GeS4", "space_group": "P3_121", "property": "point defect", "of": {"defect": "Ge on Cu's site"}, "method": {"name": "r²SCAN supercell at one k-point, searched from several starting structures in PBEsol, corrected for its size, and set against HSE06's band edges", "program": "VASP 6.6.1, with our DFT code for the band edges and the permittivity, and pydefect 0.10.1 for the correction"}, "notes": ["Charges from +3 to −1 were calculated, in a supercell of 72 atoms whose images lie 10.8 Å apart. There, at one mean-value k-point, away from Γ, VASP relaxed 20 defect structures with PBEsol, and then, with r²SCAN, the best at each charge that the defect held. A relaxation stops, often at its first step in the second functional, once it is predicted to gain under 4 meV more in the first or 8 meV in the second, and that gain is counted. One that runs out of steps may have up to 50 meV left. The size correction (after Kumagai and Oba) uses a static permittivity of 10.3 to 10.4 by axis.", "The remaining notes are on the crystal's structure and ground state.", "A measured crystal that otherwise matches it is reported with a distortion to a lower symmetry, which the calculated one lacks.", "r²SCAN puts Cu's and Ag's filled d levels too high, so such a compound's gap is typically 0.6 to 1.1 eV too narrow, and can close."], "caution": "Some of these results are doubtful; see the notes after them.", "values": {"host_band_gap_eV": 2.39, "stable_charges": [1, 0, -1], "transition_levels": [{"charges": "+1/0", "above_valence_band_eV": 1.52, "below_conduction_band_eV": 0.87}, {"charges": "0/-1", "above_valence_band_eV": 2.16, "below_conduction_band_eV": 0.22}], "formation_energy_with_fermi_level_at_valence_band_top_eV": {"+1": 0.39, "0": 1.91, "-1": 4.08}, "formation_energy_with_fermi_level_in_mid_gap_eV": 1.59, "growth_for_these_energies": {"favours_the_defect": "most", "chemical_potentials_from_elements_at_0_K_eV": {"Ge": 0.0, "Cu": -0.05}, "in_equilibrium_with": ["elemental Ge", "solid Ba₂GeS₄ (structure by analogy)", "solid Cu₃GeS₄ from Alexandria"]}, "opposite_growth": {"chemical_potentials_from_elements_at_0_K_eV": {"Ge": -0.79, "Cu": -0.05}, "in_equilibrium_with": ["solid Ba₂GeS₄ (structure by analogy)", "solid Cu₃GeS₄ from Alexandria", "solid BaCu₃S₃ from Alexandria"], "adds_to_formation_energy_eV": 0.79}, "unpaired_electrons": {"+1": 0, "0": 1, "-1": 0}, "capture_of_a_carrier": {"charge_before": 0, "captures": "hole", "zero_phonon_line_eV": 1.52, "relaxation_energy_eV": 0.46, "mean_phonon_energy_meV": 19, "huang_rhys_factor": 23.8, "classical_barrier_to_nonradiative_capture_eV": 0.61, "emission_peak_if_radiative_eV": 1.06, "emission_width_at_300_K_eV": 0.37}}, "structure": {"cell": {"a": 6.229, "c": 15.446}, "sites": [["Ba", "3a", 0.4318, 0, "1/3"], ["Cu", "6c", 0.0684, 0.4218, 0.4221], ["Ge", "3b", 0.2886, 0, "5/6"], ["S", "6c", 0.0461, 0.5306, 0.0528], ["S", "6c", 0.0944, 0.7632, 0.498]], "relaxed_in": "r²SCAN", "starting_structure": "a measured one from the Crystallography Open Database"}, "ground_state": {"method": "r²SCAN", "program": "our DFT code", "energy_above_hull_meV_per_atom": 0, "magnetic_order": "none"}, "notes_on_the_results": {"notes": ["Aligned by the mean electrostatic potential, HSE06's valence-band top lies 0.67 eV below r²SCAN's, and its conduction-band bottom 0.24 eV above r²SCAN's, whose gap is 1.48 eV with the supercell's settings. Unless it is said below, a deep level stays put while those edges move, so its depth changes by that edge's shift.", "At a charge of +1, it has 3 S at 2.44 to 2.47 Å, where Cu had 4 S at 2.33 to 2.39 Å (of which 1 S is now 3.89 Å away), and lies 1.5 Å off the site. At a charge of 0, with one unpaired electron and 58% of the atoms' spin on one Ge, it has 3 S at 2.48 to 2.67 Å, where Cu had 4 S at 2.33 to 2.39 Å (of which 1 S is now 3.47 Å away), and lies 1.0 Å off the site. At a charge of −1, it has 3 S at 2.24 to 2.69 Å, where Cu had 4 S at 2.33 to 2.39 Å (of which 1 S is now 2.81 Å away), and lies 0.7 Å off the site, and one S atom has moved 1.0 Å towards the defect's site.", "At a charge of 0 the defect can capture a hole from the valence-band top, which frees 1.52 eV. The atoms then move, by 5.8 amu^½ Å in mass-weighted distance, and give 0.46 eV to phonons, so the emission peaks at 1.06 eV. Of that relaxation, 0.07 eV is the correction for the cell's size, mostly for the ions' polarisation beyond it. The motion and its forces are only those within the cell. By the forces that set off that motion, the phonons' mean energy is 19 meV, and so the Huang–Rhys factor is 24. That makes the band 0.22 eV wide at half its height in the cold, and 0.37 eV at 300 K. The two states' parabolas cross 0.61 eV up, which is the classical barrier to capture without light. Any error in HSE06's gap passes into these energies. Stiff modes rule the phonons' mean energy, so the Huang–Rhys factor is a lower bound. In our tests in GaN, this method's emission peaks were 0.15 to 0.9 eV too low.", "The level (0/−1) lies inside r²SCAN's own conduction band, and would leave the gap if it moved with that edge to HSE06's. Only the nearest neighbours are listed, so longer bonds may be left out.", "The remaining notes are on the crystal's structure and ground state.", "The crystal's relaxation began in space group P3_1 with 24 atoms in the primitive cell, and ended within 0.03 Å of the higher symmetry of space group P3_121."], "on_the_method": {"known_error": "This sort of defect wasn't checked systematically, but donors' levels deeper than 0.1 eV were 0.4 eV from measured ones on average, and anion vacancies' 0.6 eV; formation energies were 0.5 eV off for Schottky and Frenkel pairs, nearly all in halides, and a like calculation of neutral oxygen vacancies was 0.8 eV off."}}, "run_times": {"this_property": ["Our DFT code, r²SCAN single point (24 atoms, 36 k-points): 27 s on 4 vCPUs (Intel Xeon Platinum 8259CL).", "Our DFT code, HSE06 single point with band energies (24 atoms, 36 k-points, bands at 1 k-point): 4.3 min on 16 vCPUs (AMD EPYC).", "Our DFT code, r²SCAN single point with band energies (24 atoms, 50 k-points, bands at 4 k-points): 38 s on 4 vCPUs (Intel Xeon Platinum 8488C).", "Our DFT code, r²SCAN DFPT Γ-point phonons, permittivity and Born charges with their ground state (24 atoms, 50 k-points, further k-points of its own for the field's response): 4.0 min on 16 vCPUs (AMD EPYC).", "pydefect, finite-size charge corrections, 21 runs: 2 to 3 s each on 4 vCPUs, summing to 45 s.", "Its runs, timed or not, include those on the perfect crystal, and any on an element, but not those behind its hull of competing phases."]}}